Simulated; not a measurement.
{"formula": "C10H7FN2O2", "space_group": "P2_1", "property": "electric field gradients and quadrupole couplings", "method": {"name": "r²SCAN+rVV10", "program": "dft", "known_error": "In our tests on 74 crystals, 83 quadrupole couplings of various elements lay typically 10% from the measured ones, and within 25% four times in five, though small ones can be far off."}, "notes": ["The gradients are for atoms at rest. Vzz is the tensor's principal value of largest size. A coupling is the size of eQVzz/h, for the isotope's tabulated quadrupole moment Q (Stone, IAEA, INDC(NDS)-0833, 2021). A site's number counts its element's sites in the structure's order.", "Our tests had no ²H, and no ¹⁴N in a molecule. Where water or a CH₃, NH₃ or NH₄ group turns, a measured coupling is an average, and can be far smaller.", "The remaining notes are on the crystal's structure and ground state.", "In a crystal of molecules, the gap in r²SCAN+rVV10 was typically 35 to 45% narrower than by G₀W₀ in our tests."], "caution": "Some of these results are doubtful; see the notes after them.", "values": {"sites": {"C1": {"Vzz_1e21_V_per_m2": 3.02, "asymmetry": 0.08}, "C2": {"Vzz_1e21_V_per_m2": 2.87, "asymmetry": 0.13}, "C3": {"Vzz_1e21_V_per_m2": 2.35, "asymmetry": 0.22}, "C4": {"Vzz_1e21_V_per_m2": 2.28, "asymmetry": 0.38}, "C5": {"Vzz_1e21_V_per_m2": 2.29, "asymmetry": 0.25}, "C6": {"Vzz_1e21_V_per_m2": -4.55, "asymmetry": 0.82}, "C7": {"Vzz_1e21_V_per_m2": 2.35, "asymmetry": 0.18}, "C8": {"Vzz_1e21_V_per_m2": 2.36, "asymmetry": 0.65}, "C9": {"Vzz_1e21_V_per_m2": 3.28, "asymmetry": 0.6}, "C10": {"Vzz_1e21_V_per_m2": -2.22, "asymmetry": 0.29}, "H1": {"Vzz_1e21_V_per_m2": 2.89, "asymmetry": 0.07, "isotope": "2H", "quadrupole_coupling_size_MHz": 0.199, "highest_NQR_line_MHz": 0.153}, "H2": {"Vzz_1e21_V_per_m2": 2.91, "asymmetry": 0.07, "isotope": "2H", "quadrupole_coupling_size_MHz": 0.201, "highest_NQR_line_MHz": 0.154}, "H3": {"Vzz_1e21_V_per_m2": 2.85, "asymmetry": 0.07, "isotope": "2H", "quadrupole_coupling_size_MHz": 0.197, "highest_NQR_line_MHz": 0.151}, "H4": {"Vzz_1e21_V_per_m2": 2.96, "asymmetry": 0.15, "isotope": "2H", "quadrupole_coupling_size_MHz": 0.205, "highest_NQR_line_MHz": 0.161}, "H5": {"Vzz_1e21_V_per_m2": 2.91, "asymmetry": 0.05, "isotope": "2H", "quadrupole_coupling_size_MHz": 0.201, "highest_NQR_line_MHz": 0.154}, "H6": {"Vzz_1e21_V_per_m2": 2.81, "asymmetry": 0.08, "isotope": "2H", "quadrupole_coupling_size_MHz": 0.194, "highest_NQR_line_MHz": 0.149}, "H7": {"Vzz_1e21_V_per_m2": 3.07, "asymmetry": 0.17, "isotope": "2H", "quadrupole_coupling_size_MHz": 0.212, "highest_NQR_line_MHz": 0.168}, "O1": {"Vzz_1e21_V_per_m2": -13.7, "asymmetry": 0.46, "isotope": "17O", "quadrupole_coupling_size_MHz": 8.48, "highest_NQR_line_MHz": 2.45}, "O2": {"Vzz_1e21_V_per_m2": -14.5, "asymmetry": 0.34, "isotope": "17O", "quadrupole_coupling_size_MHz": 8.96, "highest_NQR_line_MHz": 2.63}, "N1": {"Vzz_1e21_V_per_m2": -5.94, "asymmetry": 0.31, "Vzz_axis": "at 90° to the line to its nearest atom, an H", "isotope": "14N", "quadrupole_coupling_size_MHz": 2.94, "highest_NQR_line_MHz": 2.43}, "N2": {"Vzz_1e21_V_per_m2": -7.37, "asymmetry": 0.34, "Vzz_axis": "at 86° to the line to its nearest atom, an H", "isotope": "14N", "quadrupole_coupling_size_MHz": 3.64, "highest_NQR_line_MHz": 3.04}, "F": {"Vzz_1e21_V_per_m2": 27.1, "asymmetry": 0.18}}}, "structure": {"cell": {"a": 3.674, "b": 6.184, "c": 18.682, "beta": 92.5}, "sites": [["C", "2a", 0.0241, 0, 0.2231], ["C", "2a", 0.0625, 0.2646, 0.1288], ["C", "2a", 0.0969, 0.6213, 0.9202], ["C", "2a", 0.1281, 0.2072, 0.2011], ["C", "2a", 0.1404, 0.3564, 0.8251], ["C", "2a", 0.1958, 0.4196, 0.8957], ["C", "2a", 0.2882, 0.3668, 0.2491], ["C", "2a", 0.3007, 0.7418, 0.5773], ["C", "2a", 0.415, 0.042, 0.6448], ["C", "2a", 0.441, 0.3496, 0.3159], ["H", "2a", 0.0614, 0.9493, 0.2783], ["H", "2a", 0.1482, 0.665, 0.9758], ["H", "2a", 0.1419, 0.4241, 0.1109], ["H", "2a", 0.1374, 0.0544, 0.5419], ["H", "2a", 0.2311, 0.1989, 0.808], ["H", "2a", 0.2917, 0.5317, 0.2292], ["H", "2a", 0.4993, 0.0145, 0.3497], ["O", "2a", 0.1895, 0.6256, 0.5285], ["O", "2a", 0.4274, 0.2304, 0.6648], ["N", "2a", 0.2634, 0.9647, 0.5818], ["N", "2a", 0.4867, 0.6758, 0.6389], ["F", "2a", 0.3572, 0.2784, 0.9424]], "relaxed_in": "r²SCAN+rVV10", "starting_structure": "a measured one from the Crystallography Open Database"}, "ground_state": {"method": "r²SCAN+rVV10", "program": "dft", "energy_above_hull_meV_per_atom": 236, "magnetic_order": "none"}, "notes_on_the_results": {"notes": ["By Löwdin's projections, N1's p orbital along the axis of Vzz holds 1.56 electrons, and the two across it 1.25 each on average; N2's p orbital along the axis of Vzz holds 1.60 electrons, and the two across it 1.24 each on average. These counts move charge from anions to cations, so they compare only between sites with like neighbours, and to about 0.03 electron. In our tests such counts followed large changes of a gradient, but not always those of about 10%.", "Where the asymmetry is near 1, Vzz's sign and axis say little.", "The remaining notes are on the crystal's structure and ground state.", "Its volume ends 6% smaller than in the measured structure from which it began. The calculation leaves out thermal and zero-point expansion."]}, "run_times": {"this_property": ["r²SCAN+rVV10 single point with electric field gradients (44 atoms, 90 k-points): 10 s on 16 vCPUs (AMD EPYC).", "r²SCAN+rVV10 single point (44 atoms, 90 k-points): 15 s on 16 vCPUs (AMD EPYC).", "Together these used 6.7 vCPU-minutes."]}}